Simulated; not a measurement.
{"formula": "K4Np3PuSe8", "space_group": "R-3m", "property": "Mössbauer parameters", "of": {"nucleus": "237Np"}, "method": {"name": "r²SCAN+rVV10", "program": "dft", "known_error": "In our tests its isomer shifts missed 6 measured ones by 6 mm/s on average, of a range of 92."}, "notes": ["The parameters are for atoms at rest. They are calculated with harder PAW data than usual. Velocities are for the γ ray of 59.54 keV. The coupling is eQVzz, for the ground level's tabulated quadrupole moment Q of +3886 mb (Stone, IAEA, INDC(NDS)-0833, 2021).", "The isomer shift is against NpAl₂, from the density at the nucleus by a straight line that is fitted to the measured shifts of 6 sites. So few sites, of which only one is in a metal, make the known error itself unsure. The one of Np(VI) was missed by 16 mm/s when it was left out of the fit. We haven't compared this nucleus's calculated couplings with measured ones.", "Spin–orbit coupling is left out, which can move the gradients at and beside Np and Pu. In our tests it moved some heavy elements' by next to nothing, and Bi's in Bi₂Se₃ by over half.", "The gradients are those of the magnetic state, whose order, uneven filling of the orbitals or slight distortion can give a site a gradient or an asymmetry that the structure's symmetry forbids.", "The remaining notes are on the crystal's structure and ground state.", "A partly filled 5f shell has several states in r²SCAN, and a calculation can end in one that is up to 0.1 eV per atom above the lowest, with another gap and another ranking of the magnetic orders.", "The ground state's moments on neptunium and plutonium are the spins alone, without the orbital moments that spin–orbit coupling brings. The real moments on neptunium and plutonium, and their order, may be quite different, or they may vanish.", "r²SCAN puts the filled 5f levels of neptunium and plutonium too high and the empty ones too low, so the real gap may be much wider than r²SCAN's.", "r²SCAN+rVV10 can choose the wrong magnetic order, or give one to a crystal that really has none."], "caution": "The crystal's structure or ground state is in some doubt; see the notes after the results.", "structure": {"cell": {"a": 8.603, "c": 22.614}, "sites": [["K", "3a", 0, 0, 0], ["K", "9e", 0.5, 0, 0], ["Np", "9d", 0.5, 0, 0.5], ["Pu", "3b", 0, 0, 0.5], ["Se", "6c", 0, 0, 0.2376], ["Se", "18h", 0.1668, 0.8332, 0.0962]], "relaxed_in": "r²SCAN+rVV10", "starting_structure": "a calculated one from the Alexandria database"}, "values": {"sites": {"Np": {"isomer_shift_mm_per_s": 23, "quadrupole_coupling_mm_per_s": null}}}, "ground_state": {"method": "r²SCAN+rVV10", "program": "dft", "energy_above_hull_meV_per_atom": 0, "magnetic_order": "ferromagnetic", "kind_of_order_is_decided_in_this_method": false}, "notes_on_the_results": {"notes": ["At Np the calculation gives a quadrupole coupling eQVzz of −11.20 to +17.43 mm/s, from Vzz = −5.72 to +8.91 and η = 0.20 to 0.79, with Vzz in 10²¹ V/m².", "No quadrupole coupling is given as a value, since the f shell may be partly filled, and this calculation can't be relied on for which of its orbitals are filled.", "No hyperfine field is given, since at Np it usually comes mostly from the 5f electrons' orbital moment, which needs spin–orbit coupling.", "The remaining notes are on the crystal's structure and ground state.", "The magnetic order is undecided, since no other order was obtained on this structure.", "A distortion to a lower symmetry strains the crystal by up to 0.2%, which is averaged out in the structure that is given."]}, "run_times": {"this_property": ["r²SCAN+rVV10 single point with electric field gradients (16 atoms, 108 k-points, spin-polarised, 800 eV cutoff): 8.3 min on 16 vCPUs (AMD EPYC)."]}}